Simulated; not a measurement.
{"subject": "4H-SiC with Zn on 2.78% of the Si sites (1.3×10²¹ cm⁻³)", "series": ["Dopants on 2.78% of the Si sites of 4H-SiC (1.3×10²¹ cm⁻³)", "Zn on Si in 4H-SiC"], "host": {"name": "4H-SiC", "space_group": "P6_3mc", "conventional_vectors_ang": {"a": [1.539, -2.665, 0.0], "b": [-3.078, 0.0, 0.0], "c": [0.0, 0.0, -10.077]}, "about": "Its lattice was relaxed beforehand in our DFT code, with r²SCAN.", "conduction_edge_at": "M", "valence_edge_at": "Γ"}, "cell": {"about": "One neutral dopant in a periodic cell with the undoped lattice, so the dopants form an ordered array, all of them substitutional, with no pairs, clusters or compensating defects. It doesn't show whether so much can be dissolved, or how much of it would be active in a real sample. In particular, one neutral dopant can't form a negative DX centre by taking another's electron.", "formula": "Si35C36Zn", "nearest_dopants_apart_ang": 9.2, "vectors_ang": [[9.233, 0.0, 0.0], [-4.617, 7.996, 0.0], [0.0, 0.0, 10.077]]}, "structure": {"method": "r²SCAN in VASP 6.6.1 (our patched build), on a k-mesh of 3×3×3, through Γ, with our own optimiser. PBEsol first relaxed 12 starts with no symmetry in a cell of 72 atoms: the dopant on each of the 2 distinct sites, and on the best one or two, with its neighbours moved out or in, with a bond broken in either of two ways, and shaken. r²SCAN then relaxed the lowest few there, each with the symmetry that it nearly had, and the best once more with no symmetry and a bond stretched. A form with less symmetry is taken only if it's lower by about 0.03 eV. In r²SCAN, a dopant whose valence differs from the replaced atom's began with a moment, and unless one is given lost it, or was lower without it. A hybrid's own relaxation, which wasn't run, might trap a carrier that this leaves free. On a k-mesh of 6×6×6, shifted off Γ, the best form's forces were large, so it was relaxed again there. The other forms' energies are from before that, on the first mesh.", "site": "Si 2b, beside 4 C (hexagonal)", "point_group": "3m", "keeps_the_site's_symmetry": true, "dopant's_move_ang": 0.0, "bonds_ang": ["C 2.037", "C 2.038", "C 2.038", "C 2.038"], "moment_bohr_magnetons": 1.93, "the_replaced_atom's_bonds_ang": ["C 1.886", "C 1.886", "C 1.886", "C 1.895"], "atoms_near_the_dopant_ang": ["Zn 0.000 0.000 0.000", "C 0.000 0.000 2.037", "C 1.662 0.959 -0.686", "C -1.662 0.959 -0.686", "C 0.000 -1.919 -0.686", "Si -1.537 2.669 0.000", "Si 1.543 -2.665 0.000", "Si 3.080 -0.003 0.000", "Si 1.537 2.669 0.000", "Si -3.080 -0.003 0.000", "Si -1.543 -2.665 0.000", "Si 1.544 0.892 2.522", "Si -1.544 0.892 2.522", "Si 0.000 -1.783 2.522", "Si 1.545 0.892 -2.534", "Si -1.545 0.892 -2.534", "Si 0.000 -1.784 -2.534", "C 0.000 3.556 -0.634", "C 3.079 -1.778 -0.634", "C -3.079 -1.778 -0.634", "C -1.539 2.666 1.891", "C 1.540 -2.666 1.891", "C 3.079 0.000 1.891", "C 1.539 2.666 1.891", "C -3.079 0.000 1.891", "C -1.540 -2.666 1.891", "C 1.540 -0.889 -3.148", "C 0.000 1.778 -3.148", "C -1.540 -0.889 -3.148"], "other_forms": [{"energy_over_it_eV": 0.05, "site": "Si 2a, beside 4 C (quasi-cubic)", "point_group": "3m", "keeps_the_site's_symmetry": true, "dopant's_move_ang": 0.05, "bonds_ang": ["C 1.987", "C 2.049", "C 2.049", "C 2.049"], "moment_bohr_magnetons": 0.12}], "notes": ["Another site or form lies close, and the other methods might prefer it."]}, "lattice_strain": {"method": "r²SCAN in VASP 6.6.1 (our patched build): the doped cell's stress, less the undoped cell's and corrected for the plane waves' cutoff and the forces left on its atoms, over the host's stiffness. This is the strain that would free the cell, to first order, averaged over the dopant's orientations. It includes the free carriers' own effect. The bands below are at the undoped lattice, and the gap's further change is the undoped host's under this strain, in r²SCAN.", "known_error": "Against measured lattices, for 17 dopants in Si, Ge, diamond, GaAs, GaSb and two oxides, the median error in the strain over the dopants' density was 0.25 Å³, or 9%, with every sign right, which passed our check. In those oxides, Nb's in SrTiO₃ was 1% too large, and Sn's in In₂O₃ 37% too small. It has no layered host.", "mean_linear_strain_percent": 0.21, "by_axis_percent": {"across c": 0.196, "along c": 0.239}, "linear_strain_over_the_dopants'_density_ang3": 1.56, "gap's_further_change_eV": -0.006}, "bands": {"method": "Each method is a self-consistent run in VASP 6.6.1 (our patched build) on the structure above, with a Gaussian smearing of 0.08 eV and no spin–orbit coupling. Our own script unfolds its orbitals by projecting them on the host's Bloch states. A doped cell's band edge is where most of the weight of the host's edge state has gone, so the dopant's own states may lie in the gap beyond it. Where the dopant splits degenerate states, an edge or valley is the mean of those that fold onto one k-point of the cell. Changes are from the same cell with no dopant, and an edge's own shift is against the mean potential at the cores of the host's atoms beyond the dopant's neighbours. A share on an atom is that of the weight within all the atoms' spheres. Carriers count as free where over half of their orbital (or 35%, if that gives a whole number of them) lies on the host's few states nearest the edge, or nearly all on its nearest dozen, and the edge itself holds some. Two filled orbitals that share one such state evenly count as one. The plane waves reach 430 eV, with the PAW files C_GW, Si_GW and Zn_GW. Levels are from the doped cell's valence edge, and their ranges are over the k-points that were run. The dopant's own are the states with over a quarter of their weight on it, within the energies that were looked at. For these levels, an edge that isn't well defined is taken as the undoped cell's, aligned by the potential at the cores, or, in a cell with no free carriers or partly filled band, as its lowest empty level, if that is higher.", "known_error": "Which of a dopant's carriers are bound, and its own levels, weren't checked against measurements, and one dopant in a cell can't be a mixture of charge states. Mo on 6.25% of In₂O₃'s In sites has no free electrons here in HSE06, though measured Mo-doped films have 2 to 5×10²⁰ cm⁻³. In our tests on F in ZnO and Al in Si, a cutoff of 620 eV with finer grids moved the meta-GGAs' change of gap, Fermi level and mass by at most 1%. For Al in 54 atoms of Si, a finer k-mesh moved HSE06's by 3%, 1% and under 1%. The array's shape matters. For 147 dopants in two shapes of cell, scaled to one concentration, r²SCAN's change of gap differed by a median of 0.012 eV (28% of it), and for one in ten by over 0.04 eV, or more than its own size.", "HSE06, a screened hybrid": {"k_mesh": "2×2×2, shifted off Γ", "spin": "It was started with a moment, and the array's moments are all parallel. An edge's level is the two spins' mean.", "outcome": "It gives no free carriers.", "moment_bohr_magnetons": {"cell": 2.0, "in_the_dopant's_sphere": 0.17, "in_its_neighbours'": 0.73}, "undoped_gap_eV": 3.137, "conduction_edge": {"shift_eV": 0.125, "weight_kept_percent": 97, "on_the_dopant_percent": 0.9, "split_in_the_minority_spin_between": [{"shift_eV": 0.074, "weight_percent": 72}, {"shift_eV": 0.322, "weight_percent": 24}], "minority_spin_over_majority_eV": 0.023}, "valence_edge": {"note": "It isn't well defined, since the dopant spreads its weight over levels that lie well apart.", "split_in_the_majority_spin_between": [{"shift_eV": -0.344, "weight_percent": 25}, {"shift_eV": 0.133, "weight_percent": 72}]}, "gap_between_the_cell's_filled_and_empty_bands_at_the_k_points_run_eV": 0.098, "valence_band_at_the_level_that_one_hole_for_each_dopant_would_reach": {"slope_over_the_undoped_band's": 0.89, "at_each_pair_of_k_points": [0.89, 0.89], "with_only_the_seven_nearest_put_down_to_the_array": 0.84, "with_the_array's_own_slowing": 0.64, "weight_kept_percent": 65, "on_the_dopant_percent": 4.6, "mostly_in_its_shell": "p", "on_the_replaced_atom_when_undoped_percent": 0.7}, "impurity_bands_in_the_gap": [{"spin": "minority", "range_at_its_few_k_points_eV": [-0.07, 0.52], "on_the_dopant_percent": 17, "on_its_neighbours_percent": 39, "can_hold_electrons": 1}, {"spin": "minority", "range_at_its_few_k_points_eV": [0.62, 1.14], "on_the_dopant_percent": 17, "on_its_neighbours_percent": 42, "can_hold_electrons": 2}], "energies_looked_at_eV": [-1.0, 6.8], "notes": ["Its k-mesh is too coarse to give a wide band's mean level or filling, and may part one such band into several entries."]}, "r²SCAN, a meta-GGA": {"k_mesh": "6×6×6, shifted off Γ", "spin": "It was started with a moment, and the array's moments are all parallel. An edge's level is the two spins' mean.", "outcome": "It gives no free carriers to the host's bands. The Fermi level lies in a partly filled band of the dopant's own making.", "moment_bohr_magnetons": {"cell": 1.93, "in_the_dopant's_sphere": 0.17, "in_its_neighbours'": 0.66}, "undoped_gap_eV": 2.605, "conduction_edge": {"shift_eV": 0.13, "weight_kept_percent": 97, "on_the_dopant_percent": 0.9, "split_in_the_minority_spin_between": [{"shift_eV": 0.085, "weight_percent": 74}, {"shift_eV": 0.335, "weight_percent": 23}], "minority_spin_over_majority_eV": 0.025}, "valence_edge": {"note": "It isn't well defined, since the dopant spreads its weight over levels that lie well apart.", "split_in_the_majority_spin_between": [{"shift_eV": -0.291, "weight_percent": 34}, {"shift_eV": 0.187, "weight_percent": 63}]}, "impurity_bands_in_the_gap": [{"spin": "minority", "mean_eV": 0.44, "range_eV": [0.23, 0.73], "filled_percent": 5, "on_the_dopant_percent": 17, "on_its_neighbours_percent": 40, "can_hold_electrons": 2}], "energies_looked_at_eV": [-0.9, 6.2]}, "TASK, a meta-GGA made for band gaps": {"k_mesh": "6×6×6, shifted off Γ", "spin": "It was started with a moment, and the array's moments are all parallel. An edge's level is the two spins' mean.", "outcome": "The dopant mixes so strongly with the host's valence band that its holes are neither clearly free nor clearly bound, so they are given no number, Fermi level or mass.", "moment_bohr_magnetons": {"cell": 1.91, "in_the_dopant's_sphere": 0.18, "in_its_neighbours'": 0.68}, "undoped_gap_eV": 2.955, "conduction_edge": {"shift_eV": 0.135, "weight_kept_percent": 97, "on_the_dopant_percent": 0.9, "split_in_the_minority_spin_between": [{"shift_eV": 0.1, "weight_percent": 82}, {"shift_eV": 0.404, "weight_percent": 14}], "minority_spin_over_majority_eV": 0.021}, "valence_edge": {"note": "It isn't well defined, since the dopant spreads its weight over levels that lie well apart.", "split_in_the_majority_spin_between": [{"shift_eV": -0.301, "weight_percent": 36}, {"shift_eV": 0.199, "weight_percent": 61}]}, "impurity_bands_in_the_gap": [{"spin": "minority", "mean_eV": 0.44, "range_eV": [0.22, 0.74], "filled_percent": 6, "on_the_dopant_percent": 17, "on_its_neighbours_percent": 39, "can_hold_electrons": 2}], "energies_looked_at_eV": [-0.9, 6.6]}, "LAK, a meta-GGA made for gaps and bonding": {"k_mesh": "6×6×6, shifted off Γ", "spin": "It was started with a moment, and the array's moments are all parallel. An edge's level is the two spins' mean.", "outcome": "It gives no free carriers.", "moment_bohr_magnetons": {"cell": 1.97, "in_the_dopant's_sphere": 0.19, "in_its_neighbours'": 0.69}, "undoped_gap_eV": 3.008, "conduction_edge": {"shift_eV": 0.123, "weight_kept_percent": 97, "on_the_dopant_percent": 0.9, "split_in_the_minority_spin_between": [{"shift_eV": 0.078, "weight_percent": 76}, {"shift_eV": 0.321, "weight_percent": 21}], "minority_spin_over_majority_eV": 0.015}, "valence_edge": {"note": "It isn't well defined, since the dopant spreads its weight over levels that lie well apart.", "split_in_the_majority_spin_between": [{"shift_eV": -0.279, "weight_percent": 39}, {"shift_eV": 0.22, "weight_percent": 58}]}, "gap_between_the_cell's_filled_and_empty_bands_at_the_k_points_run_eV": -0.014, "impurity_bands_in_the_gap": [{"spin": "minority", "mean_eV": 0.51, "range_eV": [0.31, 0.79], "filled_percent": 4, "on_the_dopant_percent": 17, "on_its_neighbours_percent": 40, "can_hold_electrons": 2}], "energies_looked_at_eV": [-1.1, 6.6], "notes": ["The cell's own gap is negative, as its filled and empty bands overlap."]}, "agreement": "The methods that give one agree on the number of free carriers."}, "run_times": ["PBEsol relaxation of a doped cell in VASP, 12 runs (72 atoms): 208 to 407 s each on 8 vCPUs (AMD EPYC).", "r²SCAN relaxation of a doped cell in VASP, 5 runs (72 atoms): 354 to 4,533 s each on 32 vCPUs (AMD EPYC, Intel Xeon).", "r²SCAN bands of the doped cell in VASP, 2 runs (72 atoms): 657 to 1,726 s each on 32 vCPUs (AMD EPYC).", "r²SCAN stress of the doped cell in VASP, 2 runs (72 atoms): 1,684 to 1,858 s each on 32 vCPUs (AMD EPYC).", "r²SCAN stress of the undoped cell in VASP (72 atoms): 927 s on 32 vCPUs (AMD EPYC).", "r²SCAN bands of the undoped cell in VASP (72 atoms): 550 s on 32 vCPUs (AMD EPYC).", "TASK bands of the doped cell in VASP (72 atoms): 1,467 s on 32 vCPUs (Intel Xeon).", "TASK bands of the undoped cell in VASP (72 atoms): 434 s on 32 vCPUs (AMD EPYC).", "LAK bands of the doped cell in VASP (72 atoms): 942 s on 32 vCPUs (Intel Xeon).", "LAK bands of the undoped cell in VASP (72 atoms): 518 s on 32 vCPUs (AMD EPYC).", "HSE06 bands of the doped cell in VASP (72 atoms): 3,063 s on 32 vCPUs (AMD EPYC).", "HSE06 bands of the undoped cell in VASP (72 atoms): 1,266 s on 32 vCPUs (AMD EPYC)."]}